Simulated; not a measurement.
{"formula": "C22H20Ag2F6N4O6S2", "space_group": "P-1", "property": "orbital make-up of the electronic states", "method": {"name": "r²SCAN+rVV10, with Löwdin's projections of the states", "program": "our DFT code", "known_error": "In our tests on 61 crystals, our DFT code and VASP agreed within 0.05 eV on a centre and 1 point on a share nine times in ten, but another choice of orbitals often changes a share by 10 to 60% of itself, and typically moves a centre by 0.1 eV, or by 0.3 for an early metal's d and 0.7 for a metal's p."}, "notes": ["Our DFT code projects the states on free atoms' orbitals, made orthogonal by Löwdin's method, and our own script averages over energy, so counts and shares are approximate.", "A shell's centre is the mean energy of the middle 80% of its filled states, over all its element's atoms, and its marks are the means around their 10% and 90% points. Its count includes its share of the bonds, so a formally empty shell has one too.", "Energies are from the valence-band top, and states are counted down to −12 eV. A shell may have gaps between its marks, so its centre is a mean and needn't be a level. Weight in a distant band can pull a mark far out, and the centre too.", "The shares of the highest filled and the lowest empty state are means over any states that are degenerate with them. Those within 0.3 eV can differ, since a flatter band nearby can outweigh that state.", "The rest of the states lies in shells that aren't named, such as most elements' outer s, or in no orbital, as between the atoms. Most metals' empty p shells aren't projected on, so their neighbours' counts and shares take in part of that weight.", "The remaining notes are on the crystal's structure and ground state.", "r²SCAN+rVV10 puts Cu's and Ag's filled d levels too high, so such a compound's gap is typically 0.6 to 1.1 eV too narrow, and can close."], "caution": "Some of these results are doubtful; see the notes after them.", "values": {"filled_shells": {"Ag 4d": {"electrons_per_atom": 9.9, "centre_eV": -1.61, "lower_mark_eV": -3.2, "upper_mark_eV": -0.5}, "C 2p": {"electrons_per_atom": 2.7, "centre_eV": -5.24, "lower_mark_eV": -10.0, "upper_mark_eV": -1.7}, "O 2p": {"electrons_per_atom": 4.8, "centre_eV": -3.57, "lower_mark_eV": -7.1, "upper_mark_eV": -1.4}, "N 2p": {"electrons_per_atom": 3.5, "centre_eV": -4.47, "lower_mark_eV": -8.0, "upper_mark_eV": -1.0}, "H 1s": {"electrons_per_atom": 0.7, "centre_eV": -5.6, "lower_mark_eV": -10.1, "upper_mark_eV": -2.7}, "S 3p": {"electrons_per_atom": 1.4, "centre_eV": -6.77, "lower_mark_eV": -10.4, "upper_mark_eV": -4.9}, "F 2p": {"electrons_per_atom": 5.1, "centre_eV": -6.59, "lower_mark_eV": -10.0, "upper_mark_eV": -4.7}}, "shares_within_0.3_eV_of_the_valence_band_top_percent": {"Ag 4d": 41, "N 2p": 26, "C 2p": 7, "H 1s": 7, "O 2p": 6, "the rest": 14}, "shares_within_0.3_eV_of_the_conduction_band_bottom_percent": {"C 2p": 76, "N 2p": 17, "H 1s": 1, "Ag 4d": 1, "the rest": 5}, "shares_of_the_highest_filled_state_percent": {"Ag 4d": 39, "N 2p": 29, "C 2p": 8, "H 1s": 6, "O 2p": 5, "the rest": 12}, "shares_of_the_lowest_empty_state_percent": {"C 2p": 76, "N 2p": 17, "H 1s": 1, "Ag 4d": 1, "the rest": 5}}, "structure": {"cell": {"a": 7.692, "b": 8.94, "c": 10.012, "alpha": 76.92, "beta": 84.91, "gamma": 69.18}, "sites": [["Ag", "2i", 0.1168, 0.1476, 0.3836], ["C", "2i", 0.1497, 0.3203, 0.9664], ["C", "2i", 0.1974, 0.5479, 0.8039], ["C", "2i", 0.2154, 0.181, 0.0679], ["C", "2i", 0.2299, 0.5679, 0.3554], ["C", "2i", 0.2691, 0.4053, 0.9078], ["C", "2i", 0.3985, 0.1253, 0.1136], ["C", "2i", 0.4543, 0.3485, 0.95], ["C", "2i", 0.4576, 0.8903, 0.6124], ["C", "2i", 0.4645, 0.9758, 0.2261], ["C", "2i", 0.4826, 0.7911, 0.9477], ["C", "2i", 0.4839, 0.8594, 0.4688], ["O", "2i", 0.0804, 0.8642, 0.4021], ["O", "2i", 0.1131, 0.2523, 0.691], ["O", "2i", 0.1255, 0.8313, 0.1637], ["N", "2i", 0.1295, 0.665, 0.722], ["N", "2i", 0.4277, 0.0154, 0.3654], ["H", "2i", 0.009, 0.3615, 0.9298], ["H", "2i", 0.126, 0.1108, 0.1092], ["H", "2i", 0.3103, 0.9585, 0.6309], ["H", "2i", 0.3378, 0.8375, 0.9175], ["H", "2i", 0.3701, 0.2106, 0.5493], ["H", "2i", 0.3864, 0.0888, 0.7851], ["H", "2i", 0.3898, 0.8939, 0.2213], ["H", "2i", 0.3981, 0.7898, 0.4558], ["H", "2i", 0.4525, 0.5883, 0.0978], ["H", "2i", 0.5028, 0.2263, 0.3142], ["S", "2i", 0.0612, 0.7765, 0.2998], ["F", "2i", 0.1882, 0.4979, 0.4797], ["F", "2i", 0.2267, 0.4753, 0.2668], ["F", "2i", 0.4049, 0.5665, 0.357]], "relaxed_in": "r²SCAN+rVV10", "starting_structure": "a measured one from the Crystallography Open Database"}, "ground_state": {"method": "r²SCAN+rVV10", "program": "our DFT code", "energy_above_hull_meV_per_atom": 322, "magnetic_order": "none"}, "notes_on_the_results": {"notes": ["What a shell has below the lowest energy that is counted, as in the 2s bands of N, O and F, is left out, so its count can be short. That limit may run through a band here, so the marks and centres of H 1s, S 3p and F 2p may depend on it.", "The remaining notes are on the crystal's structure and ground state.", "Its volume ends 5% smaller than in the measured structure from which it began. The calculation leaves out thermal and zero-point expansion."]}, "run_times": {"this_property": ["Our DFT code, r²SCAN+rVV10 single point with density of states (62 atoms, 36 k-points, 336-point k-mesh for the density of states): 2.9 min on 16 vCPUs (AMD EPYC)."]}}